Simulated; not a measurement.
{"formula": "La2SnSe5", "space_group": "Pbam", "property": "band gap", "method": {"name": "HSE06, without phonons or spin–orbit coupling, but for the values that name the coupling", "program": "dft", "known_error": "In our tests HSE06 closed several narrow gaps, of up to 0.3 eV, and an optical one of 0.75 eV. A zero can also be false where the real crystal has a lower symmetry."}, "notes": ["The calculation keeps the crystal's symmetry, so it could miss a gap that needs orbitals or charges to order, or atoms to pair."], "values": {"band_gap_eV": 0.0, "band_gap_with_spin_orbit_eV": 0.0}, "measured": ["Measured on La2SnSe5 (phase not stated): optical gap 1.65 eV."], "structure": {"cell": {"a": 8.239, "b": 11.799, "c": 4.2}, "sites": [["La", "4g", 0.0766, 0.3302, 0], ["Sn", "2b", 0, 0, 0.5], ["Se", "2d", 0, 0.5, 0.5], ["Se", "4g", 0.1931, 0.0683, 0], ["Se", "4h", 0.1443, 0.7945, 0.5]], "relaxed_in": "r²SCAN+rVV10", "starting_structure": "a calculated one, made by putting other elements into a structure from the Materials Project or the Crystallography Open Database and relaxing it with the learned potential PET-OMat"}, "ground_state": {"method": "r²SCAN+rVV10", "program": "dft", "energy_above_hull_meV_per_atom": 0, "band_gap_eV": 0.0, "band_gap_with_spin_orbit_eV": 0.0, "magnetic_order": "none"}, "notes_on_the_results": {"notes": ["The valence and conduction bands overlap, by at least 0.26 eV.", "When HSE06 is made self-consistent with spin–orbit coupling, any gap is still under 0.05 eV."]}, "run_times": {"this_property": ["HSE06 single point with band energies (16 atoms, 48 k-points, bands at 5 k-points): 8.2 min on 32 vCPUs (Intel Xeon).", "HSE06+SOC single point with band energies (16 atoms, 48 k-points, bands at 1 k-point): 9.3 min on 16 vCPUs (AMD EPYC).", "Together these used 6.8 vCPU-hours."]}}